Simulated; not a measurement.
{"series": "Knocking atoms off Si(100)-(2×1), with one Cl on each dimer atom, along the normal", "what_changes": "the kicked atoms", "about": "These values are gathered from the members' own records, and the series may have further members that aren't given here. A pair of members is compared in the methods that have both. The methods disagree on it if two put it in opposite orders, each by more than any stated margin, and it's otherwise too close to tell if one is within that margin. Signs are counted likewise. A percentage is null where the mean size is within the margin. Agreement between methods doesn't show that they're right.", "quantities": [{"quantity": "the least kick that takes it off, in eV", "methods_and_checks": ["Molecular dynamics in r²SCAN in VASP, on few k-points, with each threshold found to within 3%. Where surfaces are compared, each has one site, chosen for its few bonds to the host, and beside a foreign atom if any is. It needn't be the easiest site. A group's atoms all get the same velocity, and the threshold for a recoil of just one of them could be quite different. A sample was searched again in other functionals. Three thresholds in r²SCAN were checked against electron-beam damage. A threshold's largest part is the energy to free an atom, which was checked by 24 elements' cohesive energies, without zero-point or spin–orbit terms. In r²SCAN those are a mean of 0.36 eV (6%) off, and the differences between elements 0.51 eV (25%), of which 94% have the right sign. The three thresholds meet the marks that were set beforehand, but those differences miss theirs, of 20%, so a comparison between elemental solids is rough."], "members": [{"member": "Cl from atom 72, with 1 bond to Si", "r²SCAN": 5.02}, {"member": "Si from atom 40, with 4 bonds to Si", "r²SCAN": 13.1}, {"member": "SiCl from atom 48, with 3 bonds to Si", "r²SCAN": 9.28}]}, {"quantity": "the frozen removal energy, in eV", "methods_and_checks": ["In VASP, on few k-points. The energy to take the kicked atoms far away with every atom frozen, theirs and the slab's, as single points on the r²SCAN structure. The slab and the free atoms are each neutral, and each the lowest that a few starting spins led to. The other methods start from r²SCAN's electronic states, and only rVV10 has long-range dispersion. Nothing relaxes, so it's more than a desorption energy. It can't be measured."], "members": [{"member": "Cl from atom 72, with 1 bond to Si", "r²SCAN": 4.06, "r²SCAN+rVV10": 4.19, "PBEsol": 4.33, "RPBE": 3.78, "HSE06": 4.06}, {"member": "Si from atom 40, with 4 bonds to Si", "r²SCAN": 8.89, "r²SCAN+rVV10": 9.06, "PBEsol": 8.99, "RPBE": 8.11, "HSE06": 9.05}, {"member": "SiCl from atom 48, with 3 bonds to Si", "r²SCAN": 6.23, "r²SCAN+rVV10": 6.5, "PBEsol": 6.16, "RPBE": 5.38, "HSE06": 6.27}], "agreement": {"margin": 0.1, "all methods": {"on_each_member's_sign": {"agree": 3, "disagree": 0}, "on_each_pair's_order": {"agree": 3, "disagree": 0}}, "r²SCAN+rVV10 against r²SCAN": {"on_each_member's_sign": {"agree": 3, "disagree": 0}, "on_each_pair's_order": {"agree": 3, "disagree": 0}, "mean_difference": 0.19, "mean_absolute_difference_as_percent_of_the_mean_size": 3.0, "mean_absolute_difference_in_changes_between_members_as_percent_of_their_mean_size": 2.9}, "PBEsol against r²SCAN": {"on_each_member's_sign": {"agree": 3, "disagree": 0}, "on_each_pair's_order": {"agree": 3, "disagree": 0}, "mean_difference": 0.1, "mean_absolute_difference_as_percent_of_the_mean_size": 2.3, "mean_absolute_difference_in_changes_between_members_as_percent_of_their_mean_size": 7.0}, "RPBE against r²SCAN": {"on_each_member's_sign": {"agree": 3, "disagree": 0}, "on_each_pair's_order": {"agree": 3, "disagree": 0}, "mean_difference": -0.637, "mean_absolute_difference_as_percent_of_the_mean_size": 10.0, "mean_absolute_difference_in_changes_between_members_as_percent_of_their_mean_size": 11.8}, "HSE06 against r²SCAN": {"on_each_member's_sign": {"agree": 3, "disagree": 0}, "on_each_pair's_order": {"agree": 3, "disagree": 0}, "mean_difference": 0.0667, "mean_absolute_difference_as_percent_of_the_mean_size": 1.0, "mean_absolute_difference_in_changes_between_members_as_percent_of_their_mean_size": 3.3}}}]}